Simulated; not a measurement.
{"formula": "P4O3S6", "space_group": "P2_1/m", "property": "electric field gradients and quadrupole couplings", "method": {"name": "r²SCAN+rVV10", "program": "dft", "known_error": "In our tests on 74 crystals, 83 quadrupole couplings of various elements lay typically 10% from the measured ones, and within 25% four times in five, though small ones can be far off."}, "notes": ["The gradients are for atoms at rest. Vzz is the tensor's principal value of largest size. A coupling is the size of eQVzz/h, for the isotope's tabulated quadrupole moment Q (Stone, IAEA, INDC(NDS)-0833, 2021). A site's number counts its element's sites in the structure's order.", "The remaining notes are on the crystal's structure and ground state.", "In a crystal of molecules, the gap in r²SCAN+rVV10 was typically 35 to 45% narrower than by G₀W₀ in our tests."], "structure": {"cell": {"a": 6.554, "b": 12.172, "c": 7.035, "beta": 103.55}, "sites": [["P", "2e", 0.2022, 0.25, 0.31], ["P", "2e", 0.7121, 0.25, 0.5306], ["P", "4f", 0.319, 0.1287, 0.682], ["O", "2e", 0.2994, 0.25, 0.7707], ["O", "4f", 0.2003, 0.1473, 0.4553], ["S", "2e", 0.497, 0.25, 0.2508], ["S", "2e", 0.9768, 0.25, 0.0868], ["S", "4f", 0.2058, 0.0144, 0.8063], ["S", "4f", 0.366, 0.6102, 0.3167]], "relaxed_in": "r²SCAN+rVV10", "starting_structure": "a calculated one from the Materials Project"}, "values": {"sites": {"P1": {"Vzz_1e21_V_per_m2": -7.36, "asymmetry": 0.62}, "P2": {"Vzz_1e21_V_per_m2": -12.1, "asymmetry": 0.0}, "P3": {"Vzz_1e21_V_per_m2": -7.5, "asymmetry": 0.62}, "O1": {"Vzz_1e21_V_per_m2": 13.4, "asymmetry": 0.43, "Vzz_axis": "along b", "isotope": "17O", "quadrupole_coupling_size_MHz": 8.27, "highest_NQR_line_MHz": 2.4}, "O2": {"Vzz_1e21_V_per_m2": 13.3, "asymmetry": 0.45, "Vzz_axis": "at 24° to its shortest bond (to P)", "isotope": "17O", "quadrupole_coupling_size_MHz": 8.23, "highest_NQR_line_MHz": 2.38}, "S1": {"Vzz_1e21_V_per_m2": -21.2, "asymmetry": 0.65, "isotope": "33S", "quadrupole_coupling_size_MHz": 35.6, "highest_NQR_line_MHz": 19.0}, "S2": {"Vzz_1e21_V_per_m2": 16.6, "asymmetry": 0.05, "isotope": "33S", "quadrupole_coupling_size_MHz": 27.8, "highest_NQR_line_MHz": 13.9}, "S3": {"Vzz_1e21_V_per_m2": 16.5, "asymmetry": 0.03, "isotope": "33S", "quadrupole_coupling_size_MHz": 27.7, "highest_NQR_line_MHz": 13.8}, "S4": {"Vzz_1e21_V_per_m2": -20.9, "asymmetry": 0.66, "isotope": "33S", "quadrupole_coupling_size_MHz": 35.1, "highest_NQR_line_MHz": 18.8}}}, "ground_state": {"method": "r²SCAN+rVV10", "program": "dft", "energy_above_hull_meV_per_atom": 12, "magnetic_order": "none"}, "notes_on_the_results": {"notes": ["By Löwdin's projections, O1's p orbital along the axis of Vzz holds 1.45 electrons, and the two across it 1.79 each on average; O2's p orbital along the axis of Vzz holds 1.45 electrons, and the two across it 1.79 each on average. These counts move charge from anions to cations, so they compare only between sites with like neighbours, and to about 0.03 electron. In our tests such counts followed large changes of a gradient, but not always those of about 10%."]}, "run_times": {"this_property": ["r²SCAN+rVV10 single point with electric field gradients (26 atoms, 90 k-points): 12 s on 16 vCPUs (AMD EPYC).", "r²SCAN+rVV10 single point (26 atoms, 90 k-points): 21 s on 16 vCPUs (AMD EPYC).", "Together these used 8.8 vCPU-minutes."]}}